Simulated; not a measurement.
{"step": "CCHCHCO* → CHCHC* + CO*", "face": "Ni(111)", "about": "Part of a network of reactions for the thermal atomic layer deposition of Ni on itself. The slab was cut from the crystal at rev-vdW-DF2's lattice (a = 3.497 Å), and is 6.1 Å thick, with its lowest 50% of atoms held. It's a magnet in rev-vdW-DF2, with up to 0.7 μB on an atom, and the learned potentials that proposed its structures take no spin. In rev-vdW-DF2's tests of this slab with Cl, CO and an adatom, a finer k-mesh than the energies' moved an energy of adsorption by up to 0.01 eV (0.8%), a wider cell (where the site was the same) by 0.007 eV (0.4%), and more held layers by 0.01 eV (0.6%), where the percentages are of those energies' mean size. r²SCAN+rVV10 makes the clean slab a stronger magnet than rev-vdW-DF2 does (0.81 μB an atom against 0.65), and can stand apart on it: counted from CH₄ and H₂, it puts a C atom 0.48 eV higher, against at most 0.13 on the pure metals without spin.", "method": "Plane-wave PAW DFT in our DFT code. rev-vdW-DF2 made the structures and vibrations, from starts that learned potentials proposed, and r²SCAN+rVV10, optB88-vdW and RPBE are single points on those structures. optB88-vdW is close kin to rev-vdW-DF2, so their agreement shows little, and RPBE has no dispersion, so it binds large fragments too weakly. A star marks what is adsorbed. Each fragment is alone in its cell on a clean face, where a film that grows is crowded and rough. Energies are electronic, with no zero-point energy unless they say so. The slab is Ni64, with its lowest 32 atoms held, in a cell of 0.85 nm² by 22.5 Å, with a dipole correction. Its k-mesh is 2×2 shifted for structures and 3×3 shifted for energies, which are extrapolated from a Gaussian smearing of 0.2 eV. Each energy had a search for lower electronic states. rev-vdW-DF2's also tested for a magnet, and the other methods have spin only where it found one. Wavenumbers are with the slab held still, so by the reduced mass the stretch of a bond to one of its atoms is too low, by up to about half where that atom is much the lighter. Reactants and products are each at their lowest found, and apart, from runs that aren't among those timed here. Atoms count as bonded within 1.22 times the sum of their covalent radii plus 0.1 Å, and hollows of different stacking aren't told apart.", "search": "The learned potential PET-MAD began 18 scans and 40 guesses with the bonds half made, and refined the lowest, which it also tried at 24 other places. Another learned potential climbed from 32 copies of the lowest tops. DFT tried 3 of the lowest paths, and a lower one may exist. Moves between sites and conformers are taken to be faster than the step. One calculator jumped between all these structures, which is the likely cause of any warning on its trajectory's energy.", "known_errors": ["Against 15 barriers of small molecules on Ru, Rh, Ir and NiAl, derived from measurements (three are those of functionals that match molecular beams, one of them RPBE), the mean absolute error was 0.41 eV (46% of the mean size) in rev-vdW-DF2, 0.50 (55%) in r²SCAN+rVV10, 0.35 (39%) in optB88-vdW and 0.16 (18%) in RPBE. On average rev-vdW-DF2 put the 7 from the gas 0.56 eV (77%) too low, the 5 splittings on the surface 0.29 eV (31%) too low and the 3 recombinations 0.28 eV (22%) too high. In rev-vdW-DF2, 29 differences between them of over 0.2 eV (0.87 on average) were 58% off, and 86% had the right sign. So rev-vdW-DF2 missed our pass mark (0.2 eV and 25%, with differences under 50% off and 85% right in sign). RPBE met it. Trends between faces are barely tested. No measured case had a halogen, a precursor or a large ligand, or was on Mo or a silicide.", "A random 162 steps were searched again on PET-MAD alone, about three times as hard and from another seed. In rev-vdW-DF2 its top was over 0.1 eV lower (about 14% of a typical barrier) in 24, and that much higher in 11. Only 10 of the lower ones were converged saddles that lead to the products, and those were at most 0.5 eV lower.", "As a test of the program alone, VASP made r²SCAN+rVV10 single points on the same structures for 1099 steps of smaller fragments without spin. Its barriers differed from our DFT code's by a mean 0.004 eV (0.6% of their mean size), and by at most 0.03."], "outcome": "The top is a saddle that was converged on DFT's forces, with a negative curvature along its mode. DFT relaxations from its two sides gave the structures before and after it. Those could stop at 0.05 eV/Å, so either may be a shelf and no true minimum.", "top_above_the_reactants_eV": {"rev-vdW-DF2": 0.52, "r²SCAN+rVV10": 0.46, "optB88-vdW": 0.63, "RPBE": 0.53, "range": "0.17 eV, 32% of their mean size (0.17 eV without RPBE)"}, "reaction_energy_eV": {"rev-vdW-DF2": -0.67, "r²SCAN+rVV10": -0.59, "optB88-vdW": -0.57, "RPBE": -0.63, "range": "0.10 eV, 16% of their mean size (0.10 eV without RPBE)", "signs": "agree"}, "rates": {"about": "By transition-state theory, at kT/h over the highest in free energy of the top and the two sides, with no tunnelling, diffusion or count of equivalent paths. Where two fragments meet, a constant is per site, and is to be multiplied by both coverages. The adsorbate's atoms vibrate harmonically on a rigid slab, with imaginary modes and those under 50 cm⁻¹ raised to that, which understates the entropy of what is loosely bound.", "°C": [200, 300, 400], "forward": {"rev-vdW-DF2_zero_point_change_to_the_top_eV": -0.05, "rev-vdW-DF2_prefactor_over_the_top_at_300_°C_per_s": "9.6e+12", "log10_rate_constant_per_s": {"rev-vdW-DF2": [8.0, 8.9, 9.5], "r²SCAN+rVV10": [8.5, 9.4, 9.9], "optB88-vdW": [6.8, 7.9, 8.7], "RPBE": [7.8, 8.7, 9.4], "range": [1.7, 1.5, 1.2], "range_without_RPBE": [1.7, 1.5, 1.2]}}, "backward": {"rev-vdW-DF2_zero_point_change_to_the_top_eV": 0.02, "rev-vdW-DF2_prefactor_over_the_top_at_300_°C_per_s": "8.0e+12", "log10_rate_constant_per_s": {"rev-vdW-DF2": [0.0, 2.3, 3.9], "r²SCAN+rVV10": [1.4, 3.4, 4.8], "optB88-vdW": [-0.1, 2.1, 3.7], "RPBE": [0.3, 2.5, 4.1], "range": [1.5, 1.3, 1.1], "range_without_RPBE": [1.5, 1.3, 1.1]}}}, "in_rev-vdW-DF2": {"apart": {"CCHCHCO*": "C to 3 Ni; C to 2 Ni; O to 1 Ni", "CHCHC*": "C to 3 Ni (×2); C to 1 Ni", "CO*": "C to 3 Ni"}, "along_the_path": {"before": {"eV_against_the_top_on_the_structures_mesh": -0.19, "parting_C4–C6_Å": 1.5, "bonded": "C to 3 Ni; C to 1 Ni (×3)"}, "top": {"eV_against_the_top_on_the_structures_mesh": 0.0, "parting_C4–C6_Å": 1.81, "bonded": "C to 3 Ni (×2); C to 1 Ni (×2)"}, "after": {"eV_against_the_top_on_the_structures_mesh": -1.16, "parting_C4–C6_Å": 2.94, "bonded": "C to 3 Ni (×3); C to 1 Ni"}}, "at_the_top": {"bonds_to_the_slab_Å": {"C1–Ni(s)": [1.83, 1.83, 1.95], "C2–Ni(s)": [2.02], "C4–Ni(s)": [2.04, 2.15, 2.25], "C6–Ni(s)": [1.76]}, "own_bonds_Å": {"C1–C2": 1.42, "C2–H3": 1.1, "C2–C4": 1.45, "C4–H5": 1.1, "C4–C6": 1.81, "C6–O7": 1.17}, "bader_charge_e": -0.79, "bader_charges_e": {"C1": -0.43, "C2": -0.07, "H3": 0.08, "C4": -0.27, "H5": 0.08, "C6": 0.91, "O7": -1.08}, "work_function_eV": {"clean": 5.33, "with_it": 5.05}, "d_band_centre_of_the_bonded_atoms_when_clean_eV": -1.46, "moment_of_the_cell_μB": {"clean": 41.45, "with_it": 38.94}, "largest_move_of_a_slab_atom_Å": 0.16, "wavenumbers_cm-1": "393i 54 116 236 300 347 386 410 453 489 506 617 792 868 1000 1111 1152 1291 1863 2949 3030", "structure_Å": "C1 0.00 0.00 1.20; C2 -1.08 0.45 2.00; H3 -0.95 1.19 2.80; C4 -2.40 -0.04 1.66; H5 -3.24 0.31 2.28; C6 -2.46 -1.84 1.85; O7 -2.50 -2.37 2.90; Ni(s) 0.04 -1.41 0.04; Ni(s) -1.31 0.86 0.04; Ni(s) 1.25 0.77 0.11; Ni(s) -2.52 -1.42 0.15; Ni(s) -3.75 0.79 0.06"}}, "run_times": ["a search for a fragment's poses with the learned potential PET-MAD (71 atoms): 588 s on 16 vCPUs (AMD EPYC).", "a search for a step's saddles with the learned potential PET-MAD (71 atoms): 815 s on 16 vCPUs (AMD EPYC).", "rev-vdW-DF2 search for a saddle and its ends in our DFT code, with the learned potential PET-MAD choosing the steps (71 atoms): 3,820 s on 16 vCPUs (Intel Xeon).", "rev-vdW-DF2 relaxation of a slab in our DFT code (64 atoms): 78 s on 16 vCPUs (AMD EPYC).", "rev-vdW-DF2 single point on a slab in our DFT code, with a search for lower electronic states, 3 runs (64 to 71 atoms): 145 to 169 s each on 16 vCPUs (AMD EPYC, Intel Xeon).", "r²SCAN+rVV10 single point on a slab in our DFT code, with a search for lower electronic states, 2 runs (64 to 71 atoms): 522 to 550 s each on 16 vCPUs (AMD EPYC, Intel Xeon).", "optB88-vdW single point on a slab in our DFT code, with a search for lower electronic states, 2 runs (64 to 71 atoms): 158 to 240 s each on 16 vCPUs (AMD EPYC).", "RPBE single point on a slab in our DFT code, with a search for lower electronic states, 2 runs (64 to 71 atoms): 147 to 316 s each on 16 vCPUs (AMD EPYC, Intel Xeon).", "searches for saddles and their ends with a learned potential, and not DFT (71 atoms): 20 s on one shared H100.", "rev-vdW-DF2 force constants of an adsorbate by finite differences in our DFT code, 2 runs (71 atoms): 400 to 1,506 s each on 16 vCPUs (AMD EPYC, Intel Xeon)."]}